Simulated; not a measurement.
{"formula": "Sr3CaGa2", "space_group": "Immm", "property": "plasma frequency and Fermi velocity", "method": {"name": "r²SCAN", "program": "The DFT code and BoltzTraP2 26.3.1", "known_error": "In our tests on 28 metals, its plasma frequencies missed the measured ones by 13% in the median and were mostly too high, most of all in the magnets Fe and FeSn, at 1.7 and 2.6 times the measured."}, "notes": ["BoltzTraP2 interpolated the bands from 422 irreducible k-points. The sums over the Fermi surface are at 300 K, without spin–orbit coupling. The plasma frequency is Drude's, unscreened. All electrons are taken to have one mean free path λ, which isn't calculated. Correlations that make electrons heavier are left out.", "These are the figures of the magnetic order that is given, and can change much with that order."], "caution": "The crystal's structure or ground state is in some doubt; see the notes after the results.", "values": {"plasma_frequency_eV": 2.2, "rms_fermi_velocity_1e5_m_per_s": 3.26, "resistivity_times_mean_free_path_1e-16_ohm_m2": 38.8, "lowest_plasma_frequency_eV": 0.7, "highest_plasma_frequency_eV": 2.83, "resistivity_times_mean_free_path_along_best_axis_1e-16_ohm_m2": 24.7, "resistivity_times_mean_free_path_along_worst_axis_1e-16_ohm_m2": 242, "spin_polarisation_of_current_percent": 24}, "structure": {"cell": {"a": 5.094, "b": 5.298, "c": 15.977}, "sites": [["Sr", "2a", 0, 0, 0], ["Sr", "4j", 0.5, 0, 0.1884], ["Ca", "2c", 0.5, 0.5, 0], ["Ga", "4j", 0.5, 0, 0.3863]], "relaxed_in": "r²SCAN", "starting_structure": "a calculated one from the Alexandria database"}, "ground_state": {"method": "r²SCAN", "program": "dft", "energy_above_hull_meV_per_atom": 110, "magnetic_order": "ferromagnetic", "kind_of_order_is_decided_in_this_method": false}, "notes_on_the_results": {"notes": ["The plasma frequency is 2.83 eV along a, 2.44 along b and 0.70 along c, with a root mean square of 2.20.", "The resistivity times λ is 24.7 × 10⁻¹⁶ Ω m² along a, 30.7 along b and 242 along c, with a harmonic mean of 38.8.", "The mean plasma frequency is 1.73 eV for the majority spin and 1.35 eV for the minority spin, which add in squares. In these sums the two spins have 0.47 and 0.15 states per eV and atom, with root-mean-square velocities of 2.96 and 4.08 × 10⁵ m/s. With one relaxation time, the current's spin polarisation is 24%, in favour of the majority spin.", "The remaining notes are on the crystal's structure and ground state.", "The magnetic order is undecided, since no order with opposed spins was tried. DFT often gives a metal weak moments that the real one lacks, so this one's may not be real."]}, "run_times": {"this_property": ["r²SCAN single point with band energies, 5 runs (6 atoms, 400 k-points, spin-polarised): from 14 s (bands at 166 k-points) to 27 s (bands at 73 k-points) on 16 vCPUs, summing to 1.8 min.", "BoltzTraP2, band interpolation and Boltzmann transport, 3 runs (6 atoms, 11 bands): from 3 s (73 irreducible k-points) to 4 s (422 irreducible k-points) on 4 vCPUs (Intel Xeon), summing to 11 s.", "Together these used 29 vCPU-minutes."]}}